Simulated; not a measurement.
{"formula": "AgCuS", "space_group": "Pnma", "property": "point defect", "of": {"defect": "Ag vacancy"}, "method": {"name": "r²SCAN supercell at one k-point, searched from several starting structures in PBEsol, corrected for its size, and set against HSE06's band edges", "program": "VASP 6.6.1, with our DFT code for the band edges and the permittivity, and pydefect 0.10.1 for the correction"}, "notes": ["Aligned by the mean electrostatic potential, HSE06's valence-band top lies 0.68 eV below r²SCAN's, and its conduction-band bottom 0.12 eV below r²SCAN's, whose gap is 0.66 eV with the supercell's settings. Unless it is said below, a deep level stays put while those edges move, so its depth changes by that edge's shift.", "The remaining notes are on the crystal's structure and ground state.", "A measured crystal that otherwise matches it is reported with a distortion to a lower symmetry, which the calculated one lacks.", "r²SCAN puts Cu's and Ag's filled d levels too high, so such a compound's gap is typically 0.6 to 1.1 eV too narrow, and can close."], "structure": {"cell": {"a": 8.156, "b": 3.98, "c": 6.577}, "sites": [["Ag", "4c", 0.0127, 0.25, 0.1787], ["Cu", "4c", 0.24, 0.25, 0.8015], ["S", "4c", 0.2268, 0.25, 0.4519]], "relaxed_in": "r²SCAN", "starting_structure": "a measured one from the Crystallography Open Database"}, "values": {"host_band_gap_eV": 1.22, "stable_charges": [0, -1], "transition_levels": [{"charges": "0/-1", "above_valence_band_eV": 0.03, "below_conduction_band_eV": 1.19, "kind": "shallow acceptor"}], "formation_energy_with_fermi_level_at_valence_band_top_eV": {"0": 0.65, "-1": 0.68}, "formation_energy_with_fermi_level_in_mid_gap_eV": 0.07, "growth_for_these_energies": {"favours_the_defect": "most", "chemical_potentials_from_elements_at_0_K_eV": {"Ag": 0.0}, "in_equilibrium_with": ["the phases into which the crystal would decompose, in its place", "elemental Ag"]}}, "ground_state": {"method": "r²SCAN", "program": "our DFT code", "energy_above_hull_meV_per_atom": 17, "magnetic_order": "none"}, "notes_on_the_results": {"notes": ["Charges from +1 to −1 were calculated, in a supercell of 48 atoms whose images lie 10.3 Å apart. There, at one mean-value k-point, away from Γ, VASP relaxed ten defect structures with PBEsol, and then, with r²SCAN, the best at each charge that the defect held. A relaxation stops, often at its first step in the second functional, once it is predicted to gain under 4 meV more in the first or 8 meV in the second, and that gain is counted. One that runs out of steps may have up to 50 meV left. The size correction (after Kumagai and Oba) uses a static permittivity of 12 to 22 by axis. Of two sites it is on the one that is lowest at a charge of −1, by 0.00 eV in PBEsol. Its other charges were started only there, and on another site its levels may differ.", "The level (0/−1) is shallow: no deeper state of its hole was found by a search that began in PBEsol, and a hydrogen-like model with a calculated band mass of 0.58 free-electron masses binds it by roughly 0.033 eV.", "At a charge of −1, its 2 nearest S (at first 2.50 Å away) move about 0.1 Å inwards, and its 4 nearest Cu (at first 2.87 to 2.95 Å away) move by under 0.05 Å on average.", "These energies put the crystal 17 meV per atom above its competing phases of other formulas, which is within the functional's error, so it is taken as level with them, which narrows the chemical potentials' range or fixes them.", "With the Fermi level less than 0.54 eV below the conduction-band bottom its energy is below zero, so it would form until it had pushed the Fermi level back.", "The remaining notes are on the crystal's structure and ground state.", "The crystal's relaxation began in space group Pmc2_1 with 12 atoms in the primitive cell, and ended within 0.03 Å of the higher symmetry of space group Pnma."], "on_the_method": {"known_error": "This sort of defect wasn't checked systematically, but donors' levels deeper than 0.1 eV were 0.4 eV from measured ones on average, and anion vacancies' 0.6 eV; formation energies were 0.5 eV off for Schottky and Frenkel pairs, nearly all in halides, and a like calculation of neutral oxygen vacancies was 0.8 eV off."}}, "run_times": {"this_property": ["Our DFT code, r²SCAN single point, 2 runs (12 atoms): 11 s (54 k-points) and 27 s (200 k-points) on 4 vCPUs (AMD EPYC).", "Our DFT code, HSE06 single point with band energies (12 atoms, 72 k-points, bands at 2 k-points): 1.9 min on 16 vCPUs (AMD EPYC).", "Our DFT code, r²SCAN single point with band energies (12 atoms, 108 k-points, bands at 4 k-points): 17 s on 4 vCPUs (AMD EPYC).", "Our DFT code, r²SCAN DFPT Γ-point phonons, permittivity and Born charges with their ground state (12 atoms, 200 k-points, further k-points of its own for the field's response): 2.9 min on 16 vCPUs (AMD EPYC).", "pydefect, finite-size charge corrections, 9 runs: 2 s each on 4 vCPUs (Intel Xeon), summing to 18 s.", "Its runs, timed or not, include those on the perfect crystal, and any on an element, but not those behind its hull of competing phases."]}}